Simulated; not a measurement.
{"formula": "ZrNb3Co8", "space_group": "P3m1", "property": "plasma frequency and Fermi velocity", "method": {"name": "r²SCAN", "program": "The DFT code and BoltzTraP2 26.3.1", "known_error": "In our tests on 28 metals, its plasma frequencies missed the measured ones by 13% in the median and were mostly too high, most of all in the magnets Fe and FeSn, at 1.7 and 2.6 times the measured."}, "notes": ["BoltzTraP2 interpolated the bands from 419 irreducible k-points. The sums over the Fermi surface are at 300 K, without spin–orbit coupling. The plasma frequency is Drude's, unscreened. All electrons are taken to have one mean free path λ, which isn't calculated. Correlations that make electrons heavier are left out.", "These are the figures of the magnetic order that is given, and can change much with that order.", "The remaining notes are on the crystal's structure and ground state.", "r²SCAN puts the magnetic metals Cr, Fe and Co too low in energy beside many of their compounds, so one that has been made can seem unstable, most of all where that element is among its competing phases.", "r²SCAN can give a metal moments that are too large, or that the real one lacks, and can choose the wrong order."], "values": {"plasma_frequency_eV": 2.43, "rms_fermi_velocity_1e5_m_per_s": 1.95, "resistivity_times_mean_free_path_1e-16_ohm_m2": 17.9, "lowest_plasma_frequency_eV": 2.11, "highest_plasma_frequency_eV": 2.57, "resistivity_times_mean_free_path_along_best_axis_1e-16_ohm_m2": 16.5, "resistivity_times_mean_free_path_along_worst_axis_1e-16_ohm_m2": 21.4, "spin_polarisation_of_current_percent": 13}, "structure": {"cell": {"a": 4.823, "c": 7.889}, "sites": [["Zr", "1a", 0, 0, 0], ["Nb", "1a", 0, 0, 0.3878], ["Nb", "1b", "1/3", "2/3", 0.4889], ["Nb", "1b", "1/3", "2/3", 0.8573], ["Co", "1c", "2/3", "1/3", 0.4387], ["Co", "1c", "2/3", "1/3", 0.9411], ["Co", "3d", 0.4977, 0.5023, 0.186], ["Co", "3d", 0.8358, 0.1642, 0.6868]], "relaxed_in": "r²SCAN", "starting_structure": "a calculated one from the Alexandria database"}, "ground_state": {"method": "r²SCAN", "program": "dft", "energy_above_hull_meV_per_atom": 53, "magnetic_order": "ferromagnetic"}, "notes_on_the_results": {"notes": ["The plasma frequency is 2.57 eV in the ab plane and 2.11 along c, with a root mean square of 2.43.", "The resistivity times λ is 16.5 × 10⁻¹⁶ Ω m² in the ab plane and 21.4 along c, with a harmonic mean of 17.9.", "The mean plasma frequency is 1.83 eV for the majority spin and 1.60 eV for the minority spin, which add in squares. In these sums the two spins have 0.34 and 0.45 states per eV and atom, with root-mean-square velocities of 2.24 and 1.70 × 10⁵ m/s. With one relaxation time, the current's spin polarisation is 13%, in favour of the majority spin."]}, "run_times": {"this_property": ["r²SCAN single point with band energies, 6 runs (12 atoms, 800 k-points, spin-polarised): from 34 s (bands at 69 k-points) to 86 s (bands at 320 k-points) on 16 vCPUs (AMD EPYC), summing to 6.0 min.", "BoltzTraP2, band interpolation and Boltzmann transport, 3 runs (12 atoms, 25 bands): from 7 s (69 irreducible k-points) to 8 s (173 irreducible k-points) on 4 vCPUs (AMD EPYC), summing to 22 s.", "Together these used 97 vCPU-minutes."]}}